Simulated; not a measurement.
{"formula": "Ta2Nb10RhAu3", "space_group": "Pmmm", "property": "Bader charges", "method": {"name": "r²SCAN, with Bader's analysis of the density", "program": "our DFT code", "known_error": "In our tests on over 100 crystals, our DFT code's and VASP's mean charges of an element differed by 0.01 e in the median, and by about 0.3 e at most, in perchlorates, where our DFT code's match a calculation with all the electrons."}, "notes": ["A Bader charge is not an oxidation state: in a salt it's usually smaller, and in an alloy it also counts how the atoms share the space.", "Our own script averages the atoms' charges, and gives any maximum of the density on a bond between two like atoms of a non-metal or metalloid to those atoms.", "Electrons between the atoms, as in an electride, count as an atom's unless the density has a maximum there.", "The values leave out spin–orbit coupling."], "structure": {"cell": {"a": 5.187, "b": 5.215, "c": 10.391}, "sites": [["Ta", "2m", 0, 0.2534, 0], ["Nb", "2n", 0, 0.2489, 0.5], ["Nb", "2s", 0.5, 0, 0.1197], ["Nb", "2s", 0.5, 0, 0.3732], ["Nb", "4x", 0.2521, 0.5, 0.2459], ["Rh", "1f", 0.5, 0.5, 0], ["Au", "1h", 0.5, 0.5, 0.5], ["Au", "2q", 0, 0, 0.248]], "relaxed_in": "r²SCAN", "starting_structure": "a calculated one, made by putting other elements into a structure from the Materials Project or the Crystallography Open Database and relaxing it with the learned potential PET-OMat"}, "values": {"mean_charges_e": {"Ta": 0.53, "Nb": 0.61, "Rh": -1.71, "Au": -1.81}, "mean_basin_volumes_Å3": {"Ta": 16.5, "Nb": 15.9, "Rh": 20.9, "Au": 22.7}}, "ground_state": {"method": "r²SCAN", "program": "our DFT code", "energy_above_hull_meV_per_atom": 17, "magnetic_order": "none"}, "run_times": {"this_property": ["Our DFT code, r²SCAN single point with Bader charges (16 atoms, 320 k-points): 21 s on 16 vCPUs (AMD EPYC)."]}}